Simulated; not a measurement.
{"title": "H₂O breaking the Si–O back bond of (*O)₃Si(OH), with a second H₂O as the proton's relay, on α-cristobalite SiO₂(101) with 4.9 single silanols per nm²", "sort": "cleavage of a back bond", "process": "chemical etching, by neutral molecules or atoms in a vacuum, with no ions, light or solvent", "equation": "(*O)₃Si(OH) + H₂O(g) + H₂O(g) → (*O)₂Si(OH)₂ + *OH + H₂O(g)", "notation": "A star marks an atom that is bound to the rest of the solid, a dot a dangling bond, and (g) one molecule or atom in the gas.", "surface": "α-cristobalite SiO₂(101) with 4.9 single silanols per nm².", "molecules": ["H₂O, water"], "series": [{"series": "A molecule breaks one of a surface atom's bonds (the proton's relay: H₂O; the surface: α-cristobalite SiO₂(101) with 4.9 single silanols per nm²; the site: 1; the bond: to *O (a back bond); the atom's end groups: (OH); the atom's bonds to the solid: 3)", "what_changes": "the etchant", "here": "H₂O"}, {"series": "A molecule breaks one of a surface atom's bonds (the etchant: H₂O; the surface: α-cristobalite SiO₂(101) with 4.9 single silanols per nm²; the site: 1; the bond: to *O (a back bond); the atom's end groups: (OH); the atom's bonds to the solid: 3)", "what_changes": "the proton's relay", "here": "H₂O"}, {"series": "A molecule breaks one of a surface atom's bonds (the etchant: H₂O; the proton's relay: H₂O; the surface: α-cristobalite SiO₂(101) with 4.9 single silanols per nm²; the site: 1; the bond: to *O (a back bond); the atom's bonds to the solid: 3)", "what_changes": "the atom's end groups", "here": "(OH)"}, {"series": "A molecule breaks one of a surface atom's bonds (the etchant: H₂O; the proton's relay: H₂O; the atom's end groups: (OH); the atom's bonds to the solid: 3; the kind of bond: one to the solid)", "what_changes": "the surface and its site, and where an atom has unlike bonds the one that breaks", "here": "α-cristobalite SiO₂(101) with 4.9 single silanols per nm²; site 1; (*O)₃Si(OH); bond to *O (a back bond)"}, {"series": "A molecule breaks one of a surface atom's bonds (the etchant: H₂O; the proton's relay: H₂O; the surface: α-cristobalite SiO₂(101) with 4.9 single silanols per nm²; the site: 1; the atom's end groups at first: (OH); the kind of bond: one to the solid; the earlier steps' gas: H₂O)", "what_changes": "the number of earlier steps on that atom", "here": "0, (*O)₃Si(OH), bond to *O (a back bond)"}], "method": {"slab": "The slab was cut from the bulk crystal, with two sheets of tetrahedra. Its lowest layers are held at the bulk's places, and their cut bonds are capped with H. Its top was annealed with the learned potential PET-MAD-S 1.6, and r²SCAN+rVV10 then chose among several forms. For this record DFT relaxed all but the 40 held atoms of the slab's 112 (Si₃₂H₁₆O₆₄), in a periodic cell of 12.86 by 12.86 Å at 99° (1.63 nm²) that is 22.5 Å high.", "dft": "Plane-wave PAW DFT, with a cutoff of 540 eV (around which the plane waves fade out), the Γ point alone, Gaussian smearing of 0.01 eV and a dipole correction. Each gas is one molecule in a box, at the same cutoff. Structures were converged on r²SCAN+rVV10's own forces, to 0.03 eV/Å unless a doubt says otherwise, by our optimiser, in which a learned potential only chooses the next point. Each energy is then a single point with a search for lower electronic states, magnetic ones included. The values in HSE06-D3(BJ), rev-vdW-DF2, RPBE and ωB97M-V are such single points on r²SCAN+rVV10's structures, and not those methods' own minima or saddles. RPBE has no dispersion term, so can put a state that dispersion binds, as it does a large adsorbed molecule, far too high.", "search": "Paths were searched with the potential PET-MAD (PET-MAD-S 1.6, learned from r²SCAN without spin), with D3(BJ) added. From 3 choices of reacting atoms it relaxed 179 poses with the bonds half made, tried to climb from 26 of them to saddles, and drove the bonds from 16 other starts, and found 40 paths, repeats included. 8 of the lowest paths were then tried in DFT. The record gives one that runs downhill from the gas if there is one, and otherwise the lowest, preferring those without side reactions. Each saddle has a negative curvature in DFT, and was followed down on both sides. A lower path, or another reaction altogether, may exist. Any barrier between the gas and the path's start wasn't searched for in DFT. Beside those counts, a second search from 40 new starts, with another learned potential, offered DFT two further paths. The lowest product was also sought by a second search, from new starts. Adsorbed forms were then sought again, by 236 relaxations on PET-MAD, this time also keeping those in which a proton passes to a base. DFT relaxed none of the new forms.", "clusters": "A value “on a cluster” is the slab's in ωB97M-V, plus the named method's less ωB97M-V's on H10O6Si2, which is cut from each structure around the reacting atoms, with H on its 5 cut bonds. A gas is its own cluster. Those runs are the DFT code's, all-electron and scalar-relativistic, with the functionals in x2c-TZVPPall with added diffuse functions, and with no counterpoise correction. CCSD(T) is on restricted Hartree–Fock orbitals, with a frozen core and frozen natural orbitals, in x2c-TZVPPall, and MP2 adds the step to x2c-QZVPPall with diffuse functions, without extrapolating. Whatever the cluster leaves out, such as most of a molecule's binding by dispersion, stays the hybrid's. As a test of the cut, the change from r²SCAN+rVV10 to ωB97M-V in the barrier differs by 0.09 eV between cluster and slab, or 5% of that value. The lowest product has a cluster of its own, around its reacting atoms and any other changed bonds, which is cut from the surface before the step too. No test of that cut is given.", "zero_point_terms": "They are harmonic, from the vibrations of 13 atoms at and around the reacting bonds, with all the others held.", "warnings": "The optimiser's points go through the program's interface for dynamics, which can warn of a trajectory's energy whenever the search jumps to an unrelated structure. A real change of electronic state at a given structure shows against its single point, and is then listed as a doubt."}, "known_errors": ["Where 17 saddles from the same search were set against experiments, mostly for small molecules on silicon and metals, r²SCAN+rVV10's energy from the gas was off by 0.38 eV on average (70% of their mean size), and too low in 16. Against seven measured activation energies of eliminations from silanes, halodisilanes and germanes in the gas, r²SCAN+rVV10 with zero-point terms was off by 0.18 eV on average (8%), and missed our mark on the changes between like reactions (0.28 eV off, or about 100% of their mean size). On those molecules ωB97M-V (7%) and CCSD(T) (5%) met our marks. The highest step of one atom's removal didn't predict the measured activation energies of eight whole etches of Si and SiO₂, and missed our mark. Three of those, all by halogens or their atoms, had a stage for which no path to a stable product was found, and the other five were off by 0.8 eV on average (about 80%).", "In a random 44 steps with a whole barrier, a harder search from another seed moved that by a mean 0.04 eV (3%), and lowered no highest saddle by over 0.05 eV, but in two it found only a barrier 0.3 or 0.5 eV (5 or 48%) higher. Of eight with a partial or stray path, it lowered one by 1.05 eV (75% of those barriers' mean). Of 11 with no barrier, it gave a saddle in one. ", "Energies are electronic ones, extrapolated to no smearing, with no zero-point, thermal or entropy terms and no spin–orbit coupling. They hold for this slab and coverage, and the slab's size wasn't varied for this case.", "A lower adsorbed form may still lie nearby. "], "doubts": ["Some of these results are doubtful; see the notes after them."], "reacting_bonds": {"mechanism_searched": "The reacting Si atom gains OH, and the O atom from which it parts gains H. The proton goes by way of a second H₂O, which takes it and gives up one of its own.", "site_and_mechanism": "by a relay", "bonds_to_form": ["Si81–O113", "O116–H114", "O85–H117"], "bonds_to_break": ["O113–H114", "O116–H117", "Si81–O85"]}, "outcome": "One saddle was found on the path. The step's largest rise is from the adsorbed complex to the products apart.", "values": [{"quantity": "barrier", "definition": "The energy of the saddle less that of the adsorbed complex. The path itself starts 0.42 eV above the latter, and no barrier between those two was calculated.", "eV": {"r²SCAN+rVV10": 1.71, "CCSD(T) on a cluster": 1.88, "HSE06-D3(BJ)": 1.82, "rev-vdW-DF2": 1.68, "RPBE": 1.89, "ωB97M-V": 1.79}, "agreement": "The slab's 4 methods with dispersion span 0.14 eV, or 8% of r²SCAN+rVV10's value.", "zero_point_term_to_add_eV": {"r²SCAN+rVV10": -0.1}}, {"quantity": "saddle's energy from the gas", "definition": "The energy of the saddle less that of the reactants apart. It's negative where the saddle lies below the gas's level.", "eV": {"r²SCAN+rVV10": 0.17, "CCSD(T) on a cluster": 0.53, "HSE06-D3(BJ)": 0.35, "rev-vdW-DF2": 0.26, "RPBE": 1.16, "ωB97M-V": 0.42}, "agreement": "The slab's 4 methods with dispersion agree on the sign, and span 0.25 eV, or 147% of r²SCAN+rVV10's value. RPBE, without dispersion, has the same sign as r²SCAN+rVV10.", "zero_point_term_to_add_eV": {"r²SCAN+rVV10": 0.15}}, {"quantity": "reverse barrier", "definition": "The energy of the saddle less that of the path's end.", "eV": {"r²SCAN+rVV10": 0.27, "CCSD(T) on a cluster": 0.46, "HSE06-D3(BJ)": 0.31, "rev-vdW-DF2": 0.19, "RPBE": 0.24, "ωB97M-V": 0.42}, "agreement": "The slab's 4 methods with dispersion span 0.23 eV, or 85% of r²SCAN+rVV10's value.", "zero_point_term_to_add_eV": {"r²SCAN+rVV10": -0.07}}, {"quantity": "largest rise", "definition": "Each method's own largest rise from one state to a later one, between the reactants and the products, among the states that it calculated. In r²SCAN+rVV10 it's from the adsorbed complex to the products apart. In r²SCAN+rVV10 its surface after the step lies 0.45 eV above the lowest product found, so a better way to the gas may need up to that much less.", "eV": {"r²SCAN+rVV10": 1.85, "CCSD(T) on a cluster": 1.88, "HSE06-D3(BJ)": 1.84, "rev-vdW-DF2": 1.85, "RPBE": 1.89, "ωB97M-V": 1.79}, "agreement": "The slab's 4 methods with dispersion span 0.06 eV, or 3% of r²SCAN+rVV10's value.", "zero_point_term_to_add_eV": {"r²SCAN+rVV10": -0.14}}, {"quantity": "adsorption energy", "definition": "The energy of the adsorbed complex less that of the reactants apart. It's negative where the gas binds, before it reacts. Only places near the reacting sites were searched.", "eV": {"r²SCAN+rVV10": -1.55, "CCSD(T) on a cluster": -1.35, "HSE06-D3(BJ)": -1.46, "rev-vdW-DF2": -1.42, "RPBE": -0.73, "ωB97M-V": -1.38}, "agreement": "The slab's 4 methods with dispersion agree on the sign, and span 0.17 eV, or 11% of r²SCAN+rVV10's value. RPBE, without dispersion, has the same sign as r²SCAN+rVV10.", "zero_point_term_to_add_eV": {"r²SCAN+rVV10": 0.25}}, {"quantity": "reaction energy", "definition": "The energy of the products apart less that of the reactants apart. It's negative where the step releases energy. The surface after was relaxed from this path's end, and may not be in its lowest form.", "eV": {"r²SCAN+rVV10": 0.3, "CCSD(T) on a cluster": 0.4, "HSE06-D3(BJ)": 0.38, "rev-vdW-DF2": 0.43, "RPBE": 1.08, "ωB97M-V": 0.38}, "agreement": "The slab's 4 methods with dispersion agree on the sign, and span 0.13 eV, or 43% of r²SCAN+rVV10's value. RPBE, without dispersion, has the same sign as r²SCAN+rVV10.", "zero_point_term_to_add_eV": {"r²SCAN+rVV10": 0.11}}, {"quantity": "reaction energy to the lowest product found", "definition": "The same equation's energy, to the lowest product of a separate search over sites and conformers, which a learned potential proposed and DFT relaxed. No path to that product was calculated. This case's series take this value. Its route or site: by a relay. In it O57 is bonded to H117 and Si53; Si81 is bonded to O113, O78, O85 and O105; O113 is bonded to H115 and Si81; H117 is bonded to O57.", "eV": {"r²SCAN+rVV10": -0.16, "CCSD(T) on a cluster": -0.05, "HSE06-D3(BJ)": -0.05, "rev-vdW-DF2": -0.06, "RPBE": 0.31, "ωB97M-V": -0.12}, "agreement": "The slab's 4 methods with dispersion agree on the sign, and span 0.11 eV, or 69% of r²SCAN+rVV10's value. RPBE, without dispersion, has the opposite sign to r²SCAN+rVV10."}, {"quantity": "reaction energy before anything leaves", "definition": "The energy of the path's end less that of the reactants apart.", "eV": {"r²SCAN+rVV10": -0.1, "CCSD(T) on a cluster": 0.07, "HSE06-D3(BJ)": 0.04, "rev-vdW-DF2": 0.08, "RPBE": 0.93, "ωB97M-V": 0.0}, "agreement": "The slab's 4 methods with dispersion disagree on the sign, and span 0.18 eV. RPBE, without dispersion, has the opposite sign to r²SCAN+rVV10. CCSD(T) on a cluster has the opposite sign to r²SCAN+rVV10.", "zero_point_term_to_add_eV": {"r²SCAN+rVV10": 0.22}}, {"quantity": "desorption energy of what leaves", "definition": "The energy of the products apart less that of the path's end. It includes the surface's relaxation afterwards, and no barrier to it was searched for. In r²SCAN+rVV10 its surface after the step lies 0.45 eV above the lowest product found, so a better way to the gas may need up to that much less.", "eV": {"r²SCAN+rVV10": 0.4, "CCSD(T) on a cluster": 0.34, "HSE06-D3(BJ)": 0.34, "rev-vdW-DF2": 0.36, "RPBE": 0.15, "ωB97M-V": 0.38}, "agreement": "The slab's 4 methods with dispersion agree on the sign, and span 0.06 eV, or 15% of r²SCAN+rVV10's value. RPBE, without dispersion, has the same sign as r²SCAN+rVV10.", "zero_point_term_to_add_eV": {"r²SCAN+rVV10": -0.11}}], "rate_constants": {"about": "log₁₀ of rates in s⁻¹ over one saddle at one site, by harmonic transition-state theory. Each takes its method's energies, and r²SCAN+rVV10's quantum vibrations of the atoms that the zero-point terms cover, with those under 50 cm⁻¹ raised to that. The spread is that of the methods with dispersion. It isn't the whole error, since tunnelling, other paths, anharmonic motion and the other atoms' entropy are left out. None is given where a barrier is too low for the theory, or from a molecule that the method binds by under 3kT. They haven't been checked against measurements, and aren't rates of growth or etching.", "tables": [{"of": "From the adsorbed complex over the saddle. The molecule can desorb instead, so this doesn't rank gases by how readily they react. The products lie above this saddle, so the whole step can be far slower.", "rates": [{"celsius": 25, "log10_per_second": {"r²SCAN+rVV10": -14.9, "CCSD(T) on a cluster": -17.7, "HSE06-D3(BJ)": -16.6, "rev-vdW-DF2": -14.3, "RPBE": -17.9, "ωB97M-V": -16.2}, "spread_in_decades": 3.4}, {"celsius": 250, "log10_per_second": {"r²SCAN+rVV10": -3.3, "CCSD(T) on a cluster": -4.9, "HSE06-D3(BJ)": -4.3, "rev-vdW-DF2": -3.0, "RPBE": -5.0, "ωB97M-V": -4.0}, "spread_in_decades": 1.9}, {"celsius": 600, "log10_per_second": {"r²SCAN+rVV10": 2.9, "CCSD(T) on a cluster": 1.9, "HSE06-D3(BJ)": 2.3, "rev-vdW-DF2": 3.1, "RPBE": 1.9, "ωB97M-V": 2.4}, "spread_in_decades": 1.2}]}, {"of": "Backwards from the path's end over the saddle. The molecule can desorb instead, so this doesn't rank gases by how readily they react.", "rates": [{"celsius": 25, "log10_per_second": {"r²SCAN+rVV10": 8.4, "CCSD(T) on a cluster": 5.2, "HSE06-D3(BJ)": 7.6, "rev-vdW-DF2": 9.8, "RPBE": null, "ωB97M-V": 5.9}, "spread_in_decades": 4.6}, {"celsius": 250, "log10_per_second": {"r²SCAN+rVV10": 9.7, "CCSD(T) on a cluster": 7.8, "HSE06-D3(BJ)": 9.2, "rev-vdW-DF2": 10.4, "RPBE": null, "ωB97M-V": 8.2}, "spread_in_decades": 2.6}, {"celsius": 600, "log10_per_second": {"r²SCAN+rVV10": 10.3, "CCSD(T) on a cluster": 9.2, "HSE06-D3(BJ)": 10.0, "rev-vdW-DF2": 10.7, "RPBE": null, "ωB97M-V": 9.4}, "spread_in_decades": 1.5}]}]}, "states": {"about": "All of these are r²SCAN+rVV10's, unless a key names another method. An atom's number is its place in the cell, and a bonded neighbour is any atom within about 1.3 times the sum of the covalent radii, which at a saddle can be a mere contact. Energies count from the surface before the step, with any arriving gas far away. An imaginary wavenumber is from DFT's curvature along a direction that the optimiser's model gave, so its size is a lower limit. Stiff vibrations are the harmonic ones above 1300 cm⁻¹, of the atoms around the reacting bonds alone. A slab's gap and edges are those of the whole thin slab at its k-points, surface states and underside included, so they aren't the material's own. Where a molecule has no bound empty level, its LUMO is a state of its box. The dipole is the whole cell's, and is positive where its positive end is on top.", "in_order": [{"state": "the surface before the step", "is": "a minimum", "lengths_Å": {"Si81–O85": 1.62}, "stiff_vibrations_per_cm": [3805], "bonded_neighbours_Å": {"Si81": "O85 1.62, O78 1.62, O57 1.62, O105 1.63", "O85": "Si81 1.62, Si61 1.62"}, "bader_charges_e": {"Si81": 3.35, "O85": -1.68}, "gap_eV": {"r²SCAN+rVV10": 6.72, "HSE06-D3(BJ)": 7.77}, "band_edges_from_the_vacuum_eV": {"r²SCAN+rVV10": {"highest_filled": -8.31, "lowest_empty": -1.59}, "HSE06-D3(BJ)": {"highest_filled": -9.17, "lowest_empty": -1.4}}, "dipole_e_Å": -0.08, "angles_deg": {"Si81–O85–Si61": 141}}, {"state": "the first arriving gas", "is": "a molecule of H₂O", "lengths_Å": {"O113–H114": 0.96}, "stiff_vibrations_per_cm": [1642, 3811, 3913], "bonded_neighbours_Å": {"O113": "H114 0.96, H115 0.96", "H114": "O113 0.96"}, "bader_charges_e": {"O113": -1.13, "H114": 0.57}, "homo_lumo_gap_eV": {"r²SCAN+rVV10": 7.22, "HSE06-D3(BJ)": 7.97}}, {"state": "the second arriving gas", "is": "a molecule of H₂O", "lengths_Å": {"O116–H117": 0.96}, "stiff_vibrations_per_cm": [1642, 3811, 3913], "bonded_neighbours_Å": {"O116": "H117 0.96, H118 0.96", "H117": "O116 0.96"}, "bader_charges_e": {"O116": -1.13, "H117": 0.57}, "homo_lumo_gap_eV": {"r²SCAN+rVV10": 7.22, "HSE06-D3(BJ)": 7.97}}, {"state": "the adsorbed complex", "is": "a minimum off the path, the lowest that was found with the gas whole, which may lie at another site", "energy_eV": -1.55, "lengths_Å": {"O116–H114": 3.07, "O113–H114": 0.96, "O116–H117": 0.97, "O116–H101": 1.59, "H115–O97": 1.77}, "stiff_vibrations_per_cm": [1657, 1663, 3365, 3463, 3588, 3661, 3845], "bonded_neighbours_Å": {"O97": "H101 1.01, Si73 1.62", "H101": "O97 1.01", "O113": "H114 0.96, H115 0.98", "H114": "O113 0.96", "H115": "O113 0.98", "O116": "H118 0.97, H117 0.97", "H117": "O116 0.97"}, "bader_charges_e": {"O97": -1.52, "H101": 0.66, "O113": -1.21, "H114": 0.6, "H115": 0.65, "O116": -1.22, "H117": 0.62, "sum over the atoms from the gas": 0.05}, "gap_eV": {"r²SCAN+rVV10": 6.64, "HSE06-D3(BJ)": 7.72}, "dipole_e_Å": 0.1}, {"state": "the path's start", "is": "a minimum", "energy_eV": -1.12, "lengths_Å": {"Si81–O113": 3.81, "O116–H114": 1.81, "O85–H117": 2.13, "O113–H114": 0.98, "O116–H117": 0.96, "Si81–O85": 1.63}}, {"state": "the saddle", "is": "a saddle", "energy_eV": 0.17, "lengths_Å": {"Si81–O113": 1.74, "O116–H114": 1.02, "O85–H117": 1.28, "O113–H114": 1.57, "O116–H117": 1.16, "Si81–O85": 1.83}, "angles_deg": {"H114–O113–Si81": 126, "O85–Si81–O113": 83, "O113–H114–O116": 139, "H117–O116–H114": 88, "O116–H117–O85": 169, "Si81–O85–H117": 113}, "imaginary_wavenumber_per_cm": 398, "stiff_vibrations_per_cm": [1392, 1527, 1869, 2957, 3498, 3806, 3858], "bonded_neighbours_Å": {"Si81": "O78 1.64, O57 1.70, O105 1.71, O113 1.74, O85 1.83", "O85": "Si61 1.63, Si81 1.83", "O113": "H115 0.96, Si81 1.74", "H114": "O116 1.02", "O116": "H118 0.98, H114 1.02, H117 1.16", "H117": "O116 1.16"}, "bader_charges_e": {"Si81": 3.35, "O85": -1.59, "O113": -1.39, "H114": 0.67, "O116": -1.22, "H117": 0.64}, "gap_eV": {"r²SCAN+rVV10": 6.11, "HSE06-D3(BJ)": 7.14}, "dipole_e_Å": 0.25}, {"state": "the path's end", "is": "a minimum", "energy_eV": -0.1, "lengths_Å": {"Si81–O113": 1.64, "O116–H114": 0.96, "O85–H117": 0.99, "O113–H114": 2.88, "O116–H117": 1.73, "Si81–O85": 2.51}, "stiff_vibrations_per_cm": [1622, 3318, 3615, 3642, 3847, 3866], "bonded_neighbours_Å": {"Si81": "O57 1.63, O78 1.63, O113 1.64, O105 1.66", "O85": "H117 0.99, Si61 1.60", "O113": "H115 0.96, Si81 1.64", "H114": "O116 0.96", "O116": "H114 0.96, H118 0.97", "H117": "O85 0.99"}, "bader_charges_e": {"Si81": 3.34, "O85": -1.5, "O113": -1.42, "H114": 0.58, "O116": -1.18, "H117": 0.66}, "gap_eV": {"r²SCAN+rVV10": 6.27, "HSE06-D3(BJ)": 7.31}, "dipole_e_Å": 0.25}, {"state": "the surface after the step", "is": "a minimum", "lengths_Å": {"Si81–O113": 1.64, "O85–H117": 0.97, "Si81–O85": 3.32}, "stiff_vibrations_per_cm": [3467, 3523, 3877], "bonded_neighbours_Å": {"Si81": "O57 1.61, O78 1.62, O105 1.63, O113 1.64", "O85": "H117 0.97, Si61 1.59", "O113": "H115 0.96, Si81 1.64", "H117": "O85 0.97"}, "bader_charges_e": {"Si81": 3.34, "O85": -1.51, "O113": -1.43, "H117": 0.66}, "gap_eV": {"r²SCAN+rVV10": 6.38, "HSE06-D3(BJ)": 7.41}, "band_edges_from_the_vacuum_eV": {"r²SCAN+rVV10": {"highest_filled": -7.7, "lowest_empty": -1.32}, "HSE06-D3(BJ)": {"highest_filled": -8.61, "lowest_empty": -1.2}}, "dipole_e_Å": 0.23}, {"state": "the leaving gas", "is": "a molecule of H₂O", "lengths_Å": {"O116–H114": 0.96}, "stiff_vibrations_per_cm": [1642, 3812, 3915], "bonded_neighbours_Å": {"H114": "O116 0.96", "O116": "H114 0.96, H118 0.96"}, "bader_charges_e": {"H114": 0.57, "O116": -1.14}, "homo_lumo_gap_eV": {"r²SCAN+rVV10": 7.22, "HSE06-D3(BJ)": 7.97}}]}, "structures": {"about": "Positions in Å of the reacting groups and the atoms that hold them, with the vacuum along +z. The minima and saddles are r²SCAN+rVV10's. The slab is periodic in its plane, so two bonded atoms may be printed a cell apart.", "the path's start": "O57 5.27 11.19 11.62; Si61 7.38 14.05 11.86; O78 3.73 13.20 12.37; Si81 5.03 12.33 12.74; O85 6.32 13.31 12.85; O105 4.68 11.66 14.19; O113 3.10 13.99 15.56; H114 3.90 14.54 15.46; H115 3.43 13.09 15.42; O116 5.58 15.14 15.21; H117 6.00 14.58 14.54; H118 5.87 16.03 14.98", "the saddle": "O57 5.47 11.35 11.79; Si61 7.39 13.99 11.78; O78 3.76 13.20 12.41; Si81 4.93 12.28 13.11; O85 6.38 13.37 12.90; O105 4.15 10.95 13.85; O113 4.93 12.96 14.71; H114 5.78 14.20 15.19; H115 4.53 12.34 15.32; O116 6.64 14.67 14.93; H117 6.62 14.09 13.93; H118 6.52 15.63 14.77", "the path's end": "O57 5.35 11.17 11.79; Si61 7.42 14.19 11.78; O78 3.61 12.95 12.56; Si81 4.64 11.81 13.11; O85 6.27 13.70 12.77; O105 3.67 10.64 13.75; O113 5.49 12.20 14.46; H114 5.55 14.87 15.56; H115 5.21 11.64 15.19; O116 6.39 15.04 15.11; H117 6.31 14.05 13.69; H118 6.39 15.98 14.88"}, "notes_on_the_results": {"doubts": ["The path's start lies 0.42 eV above the adsorbed complex. No path up to it was converged, so a higher saddle may lie there."]}, "run_times": ["search for the lowest product with the learned potential PET-MAD and D3(BJ), 2 runs (115 to 118 atoms): 396 to 684 s each on 16 vCPUs (AMD EPYC, Intel Xeon).", "search for the step's paths with the learned potential PET-MAD and D3(BJ) (118 atoms): 4,546 s on 16 vCPUs (AMD EPYC).", "starts for a second search with the learned potential PET-MAD and D3(BJ) (118 atoms): 950 s on 8 vCPUs (AMD EPYC).", "searches for saddles and their ends with a learned potential, and not DFT (118 atoms): 69 s on one shared H100.", "single points on a second search's paths with the learned potential PET-MAD and D3(BJ) (118 atoms): 248 s on 4 vCPUs (AMD EPYC).", "r²SCAN+rVV10 relaxation, with the learned potential PET-MAD choosing the steps, 13 runs (112 to 118 atoms): 32 to 135 s each on 16 vCPUs (AMD EPYC, Intel Xeon).", "r²SCAN+rVV10 single point, with a search for lower electronic states, 16 runs (112 to 118 atoms): 37 to 151 s each on 16 vCPUs (AMD EPYC, Intel Xeon).", "r²SCAN+rVV10 relaxation of a molecule in the DFT code, with the learned potential PET-MAD choosing the steps, 2 runs (3 atoms): 9 to 20 s each on 8 vCPUs (AMD EPYC).", "r²SCAN+rVV10 single point of a molecule in the DFT code, with a search for lower electronic states, 2 runs (3 atoms): 13 to 17 s each on 8 vCPUs (AMD EPYC).", "r²SCAN+rVV10 search for saddles and their ends in the DFT code, with the learned potential PET-MAD choosing the steps (118 atoms): 797 s on 16 vCPUs (AMD EPYC).", "first guesses at the step's saddles with the learned potential PET-MAD and D3(BJ) (115 atoms): 328 s on 16 vCPUs (AMD EPYC).", "relaxations with a learned potential, and not DFT (115 atoms): 25 s on one shared H100.", "checks of the proposed structures with the learned potential PET-MAD and D3(BJ) (115 atoms): 21 s on 8 vCPUs (AMD EPYC).", "rev-vdW-DF2 single point, with a search for lower electronic states, 2 runs (112 to 115 atoms): 28 to 42 s each on 16 vCPUs (AMD EPYC).", "RPBE single point, with a search for lower electronic states, 2 runs (112 to 115 atoms): 18 to 21 s each on 16 vCPUs (AMD EPYC).", "HSE06-D3(BJ) single point, with a search for lower electronic states (115 atoms): 161 s on 16 vCPUs (AMD EPYC).", "ωB97M-V single point, with a search for lower electronic states (115 atoms): 1,135 s on 16 vCPUs (Intel Xeon).", "rev-vdW-DF2 single point of a molecule in the DFT code, with a search for lower electronic states, 2 runs (3 atoms): 9 to 14 s each on 8 vCPUs (AMD EPYC).", "RPBE single point of a molecule in the DFT code, with a search for lower electronic states, 2 runs (3 atoms): 6 to 10 s each on 8 vCPUs (AMD EPYC, Intel Xeon).", "HSE06-D3(BJ) single point of a molecule in the DFT code, with a search for lower electronic states, 2 runs (3 atoms): 11 to 16 s each on 8 vCPUs (AMD EPYC, Intel Xeon).", "ωB97M-V single point of a molecule in the DFT code, with a search for lower electronic states, 2 runs (3 atoms): 30 to 37 s each on 8 vCPUs (AMD EPYC).", "HSE06-D3(BJ) single point, with a search for lower electronic states (112 atoms): 17 s on one H100.", "ωB97M-V single point, with a search for lower electronic states (112 atoms): 22 s on one H200.", "rev-vdW-DF2 single points on 4 structures in the DFT code, with a search for lower electronic states (118 atoms): 105 s on 16 vCPUs (AMD EPYC).", "RPBE single points on 4 structures in the DFT code, with a search for lower electronic states (118 atoms): 68 s on 16 vCPUs (AMD EPYC).", "HSE06-D3(BJ) single points on 4 structures in the DFT code, with a search for lower electronic states (118 atoms): 48 s on one H100.", "ωB97M-V single points on 4 structures in the DFT code, with a search for lower electronic states (118 atoms): 80 s on one H200.", "r²SCAN+rVV10 force constants by finite differences in the DFT code, 5 runs (112 to 118 atoms): 238 to 469 s each on 16 vCPUs (AMD EPYC).", "r²SCAN+rVV10 force constants by finite differences in the DFT code, 2 runs (3 atoms): 32 to 55 s each on 8 vCPUs (AMD EPYC, Intel Xeon).", "search for adsorbed complexes with the learned potential PET-MAD and D3(BJ), 2 runs (118 atoms): 791 to 1,522 s each on 16 vCPUs (AMD EPYC, Intel Xeon).", "single points of a molecule or a capped cluster in HSE06-D3(BJ), ωB97M-V, r²SCAN+rVV10, in a triple-zeta basis, in the DFT code, 9 runs (3 to 18 atoms): 2 to 13 s each on 8 vCPUs (AMD EPYC, AMD EPYC 9755).", "CCSD(T) of a molecule or a capped cluster in a triple-zeta basis, with MP2 in a quadruple-zeta one, in the DFT code, 7 runs (12 to 18 atoms): 25 to 63 s each on 16 vCPUs (AMD EPYC, AMD EPYC 9755).", "CCSD(T) of a molecule or a capped cluster in a triple-zeta basis, with MP2 in a quadruple-zeta one, in the DFT code, 2 runs (3 atoms): 3 s each on 8 vCPUs (AMD EPYC)."]}